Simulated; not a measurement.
{"formula": "GeS", "space_group": "P2_12_12_1", "property": "piezoelectric response", "method": {"name": "r²SCAN, from the Berry phases and stresses of strained cells, the Born charges and the vibrations at Γ, at 0 K", "program": "dft", "known_error": "In our tests of r²SCAN on three crystals like wurtzite, d₃₃ was 2 to 20% from the measured one, and a soft crystal's coefficients, or those whose electrons' and atoms' parts largely cancel, can be much further off."}, "notes": ["The coefficients are the independent ones of one domain, in Voigt's notation, with x along a and y in the plane of a and b. e is for a held strain, and d for a free crystal. Both change sign in the inverted crystal.", "The remaining notes are on the crystal's structure and ground state.", "The gap in r²SCAN is typically 20 to 30% too narrow, by our tests."], "structure": {"cell": {"a": 5.689, "b": 5.739, "c": 11.359}, "sites": [["Ge", "4a", 0.2309, 0.1453, 0.2509], ["Ge", "4a", 0.2343, 0.4844, 0.971], ["S", "4a", 0.1846, 0.5803, 0.2615], ["S", "4a", 0.1886, 0.8989, 0.544]], "relaxed_in": "r²SCAN", "starting_structure": "a calculated one from the Alexandria database"}, "values": {"largest_longitudinal_e_C_per_m2": null, "largest_longitudinal_d_pC_per_N": null, "largest_shear_d_pC_per_N": null, "size_of_hydrostatic_d_pC_per_N": null, "largest_longitudinal_g_mV_m_per_N": null, "largest_thickness_coupling_k2_percent": null, "largest_shear_thickness_coupling_k2_percent": null, "largest_clamped_film_e31f_C_per_m2": null, "largest_harvesting_figure_GPa": null, "e_C_per_m2": null, "d_pC_per_N": null}, "ground_state": {"method": "r²SCAN", "program": "dft", "energy_above_hull_meV_per_atom": 95, "magnetic_order": "none"}, "notes_on_the_results": {"notes": ["No reliable coefficients were found. With the atoms free, the lowest eigenvalue of the elastic constants, which counts a shear's constant twice, is −9.2 GPa, and still −5.4 GPa with the vibrations and strains stiffened by their likely error, so in this method the structure is mechanically unstable. The lowest eigenvalue belongs to the strain ε₆, with x along a and y in the plane of a and b. What the strained cells gave in r²SCAN follows. Those numbers are for a cell that is held in this shape, and don't count as results. Elastic constants, with the atoms free and no field: C₁₁ = 66.3, C₁₂ = 4.3, C₁₃ = 0.8, C₂₂ = 51.6, C₂₃ = 9.5, C₃₃ = 47.2, C₄₄ = 12.6, C₅₅ = 9.9 and C₆₆ = −4.6 GPa. Piezoelectric stress coefficients, with x along a and y in the plane of a and b: e₁₄ = 0.07, e₂₅ = −0.07 and e₃₆ = 0.03 C/m².", "The remaining notes are on the crystal's structure and ground state.", "Another structure of this formula, a measured one (COD 2107064) in space group Pnma, whose strongest bonds, judged by their lengths, form layers, lies 51 meV per atom below the crystal."]}, "run_times": {"this_property": ["r²SCAN DFPT Γ-point phonons, permittivity and Born charges with their ground state (16 atoms, 64 k-points, further k-points of its own for the field's response): 3.5 min on 16 vCPUs (Intel Xeon).", "r²SCAN single point with Berry-phase polarisation (16 atoms, 108 k-points): 47 s on 4 vCPUs (Intel Xeon).", "r²SCAN single point with Berry-phase polarisation, 6 runs (16 atoms, 108 k-points): 16 to 49 s each on 16 vCPUs (Intel Xeon), summing to 2.2 min.", "Together these used 94 vCPU-minutes."]}}